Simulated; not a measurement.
{"formula": "Cu3PS4", "space_group": "Pmn2_1", "property": "the band gap in LAK, TASK, mTASK or HLE17, semilocal stand-ins for a hybrid", "method": {"name": "a meta-GGA made for gaps, starting from the crystal as relaxed in r²SCAN", "program": "VASP 6.6.1", "settings": {"functional": "mTASK"}, "run_in": "mTASK", "in_general": "Each meta-GGA is self-consistent on the ground state's structure and magnetic order, without spin–orbit coupling. Against measured gaps, our mean signed errors for s–p semiconductors and for insulators over 4.5 eV were: TASK +0.1 and −0.5 eV, mTASK +0.4 and +0.5, LAK −0.2 and −2.4, HLE17 −0.3 and −1.7, and r²SCAN −0.6 and −2.5. All were low for oxides with empty d shells, and TASK averaged −0.7 in oxides and fluorides. VASP gives the levels, and our own scripts find the band edges. Any check in GPAW calls Libxc through a wrapper of our own for LAK and HLE17, and makes some of its PAW files afresh."}, "values": {"band_gap_in_mTASK_in_eV": 1.86, "excess_of_the_least_direct_gap_over_the_band_gap_in_mTASK_in_eV": 0.17}, "structure": {"cell": {"a": 7.22, "b": 6.291, "c": 6.038}, "sites": [["Cu", "2a", 0, 0.1514, 0], ["Cu", "4b", 0.2471, 0.3248, 0.4924], ["P", "2a", 0, 0.8256, 0.5027], ["S", "2a", 0, 0.1355, 0.6231], ["S", "2a", 0, 0.8213, 0.158], ["S", "4b", 0.2372, 0.668, 0.6183]], "relaxed_in": "r²SCAN", "starting_structure": "a measured one from the Crystallography Open Database"}, "notes_on_the_results": {"notes": ["Band gap in mTASK, by VASP, on the structure that r²SCAN gave: 1.86 eV, indirect, from Γ to a point near k = (0, 0, 0.4). The least direct gap is 2.04 eV, at Γ. Here k is in the reciprocal axes of the conventional cell.", "Band gap in r²SCAN itself, by our DFT code in the ground state: 1.39 eV, indirect, from the zone-boundary point k = (0, 0.5, 0) to a point near k = (0, 0, 0.4)."]}, "run_times": {"this_calculation": ["VASP, mTASK ground state and band-edge search (16 atoms, 36 k-points): 21 min on 16 vCPUs (AMD EPYC)."]}}